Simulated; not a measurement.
{"formula": "Bi2Te3", "space_group": "R-3m", "property": "the elastic constants, and the bulk, shear and Young's moduli", "method": {"name": "small strains, starting from the crystal as relaxed in SCAN", "program": "VASP 6.6.1", "run_in": "SCAN", "as_run": ["VASP strained the relaxed crystal, in SCAN."], "in_general": "The cell is strained slightly along each independent direction, its atoms are relaxed, and the elastic constants are read from the stresses, in the ground state's own method and magnetic order. The moduli are Hill's means for a dense polycrystal at 0 K. They say how a perfect crystal gives at first, and nothing of when it yields or breaks. Our DFT code, VASP or ABINIT gives the forces and stresses, and our own scripts fit the constants to them. Outside our DFT code they also relax the atoms, and they correct VASP's stress for its cutoff."}, "notes": ["VASP strained the relaxed crystal, in SCAN."], "caution": "Some of these results are doubtful; see the notes after them.", "values": {"bulk_modulus_in_GPa": null, "shear_modulus_in_GPa": null, "Young's_modulus_in_GPa": null}, "structure": {"cell": {"a": 4.402, "c": 32.038}, "sites": [["Bi", "6c", 0, 0, 0.3969], ["Te", "3a", 0, 0, 0], ["Te", "6c", 0, 0, 0.2163]], "relaxed_in": "SCAN", "starting_structure": "a measured one from the Crystallography Open Database"}, "notes_on_the_results": {"notes": ["Stiffness: no reliable result. Two cells with opposite strains lie on average 0.04 meV per atom lower than they would if their stress were linear in the strain, so the stresses give no reliable elastic constants. That happens where the atoms are about to shift off their places, and any strain of that kind tips them.", "A linear fit to the stresses all the same gives, in GPa, C₁₁ = 60.4, C₁₂ = 15.8, C₁₃ = 11.2, C₃₃ = 17.6, C₄₄ = 10.4, C₁₄ = −6.0 (atoms relaxed under strains of about 1%, x along a and y in the plane of a and b). Hill's mean of those gives a bulk modulus of 20.1 GPa and a shear modulus of 13.0 GPa. These numbers may be far off, and don't count as results."]}, "run_times": {"this_calculation": ["The learned potential PET-OMat, finite-difference Hessian to precondition DFT's relaxation, 5 runs (5 atoms): 9 to 10 s each on 4 vCPUs (AMD EPYC), summing to 47 s.", "VASP, SCAN relaxation in a fixed cell for the elastic constants, 5 runs (5 atoms, 392 k-points): from 3.1 min (3 steps) to 7.3 min (4 steps) on 16 vCPUs (AMD EPYC), summing to 29 min.", "VASP, SCAN single point for the elastic constants (5 atoms, 392 k-points): 1.9 min on 4 vCPUs (Intel Xeon).", "Together these used 7.8 vCPU-hours."]}}